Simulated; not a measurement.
{"material": "amorphous Si₅₉Sr₂₈Al₁₃ oxynitride with 21% N", "family": "silicate, aluminate and oxynitride glasses", "design": {"Al": 13, "Mg": 0, "Sr": 28, "La": 0, "Y": 0, "Sc": 0, "Ta": 0, "Ti": 0, "nitrogen": 21}, "nominal_atomic_percent": {"Si": 23.62, "Sr": 11.21, "Al": 5.21, "O": 47.37, "N": 12.59}, "method": "A learned potential (a NEP fitted to r²SCAN) cooled 15 melts of about 401 atoms from 3853 K at 7 K/ps in LAMMPS. Its dynamics became unstable in 1 more. Anions were kept from pairing in the melts, and any percentage of N in the name is of the anions. The densities and neighbours are the potential's, at 300 K, over the 15 that stayed amorphous. The mean coordination counts the anions around a cation, which lie within 2.4 Å of Al, 2.1 Å of Si and 3.3 Å of Sr, or 0.1 Å more for nitrogen. The neighbours are counted in the same way. The rest are means over small cells, which the potential quenched faster. r²SCAN in the DFT code relaxed the atoms without spin, in a cell whose volume the potential had set, and HSE06 was run on the result. A gap lies between a cell's highest filled and lowest empty levels at Γ, so tail and defect states count. The formation energy is from the elements' crystals and O₂ and N₂ molecules, with no correction. The quench is many orders of magnitude faster than any real melt's, and the glass has no hydrogen or pores, so a deposited film may be denser or lighter. This composition may crystallise, unmix or lose nitrogen when it is really melted.", "check_against_measurements": {"summary": "This method's density was compared with 56 measurements on bulk silicate, aluminate and oxynitride glasses, of which 23 were new after the potential's last refit. It was 4% low on average and 11% low at worst, in the only glass with Ta, and a change between two glasses was off by 3.7% (root mean square). Only one glass had Ti, and every one with nitrogen also had Mg, Sr, Sc, Y or La. The number density is the same quantity over the known mean mass, so it has the same errors. No deposited film was compared, and nor was any gap, formation energy or coordination number.", "properties": {"density": {"bar": "met", "least_change_taken_as_resolved": "8%"}, "number density": {"bar": "met", "least_change_taken_as_resolved": "8%"}}}, "density_g_per_cm3": {"mean": 3.19, "standard_error": 0.009}, "atoms_per_nm3": {"mean": 70.618, "standard_error": 0.2}, "mean_coordination": {"mean": 4.86, "standard_error": 0.011}, "formation_energy_ev_per_atom": {"mean": -2.653, "standard_error": 0.004}, "r2scan_gap_ev": {"mean": 3.511, "standard_error": 0.115}, "hse06_gap_ev": {"mean": 4.419, "standard_error": 0.127}, "each_glass_density_g_per_cm3": [3.18, 3.173, 3.245, 3.16, 3.166, 3.18, 3.201, 3.24, 3.228, 3.185, 3.183, 3.107, 3.187, 3.192, 3.221], "neighbours": {"Al": {"O": {"number": 3.256, "distance_angstrom": 1.781}, "N": {"number": 0.824, "distance_angstrom": 1.885}}, "Si": {"O": {"number": 2.817, "distance_angstrom": 1.648}, "N": {"number": 1.188, "distance_angstrom": 1.716}}, "Sr": {"O": {"number": 5.8, "distance_angstrom": 2.698}, "N": {"number": 1.227, "distance_angstrom": 2.84}}}, "small_cells": {"asked": 6, "relaxed": 6, "with_hse06": 6, "whose_relaxation_ended_early": 0, "with_crystalline_order": 0}, "run_times": ["a learned potential's quench at 7 K/ps in LAMMPS, 4 melts to a run, 4 runs (400 to 402 atoms): 3,430 to 4,405 s each on 4 vCPUs (AMD EPYC).", "a learned potential's quench of 6 small cells in LAMMPS (80 atoms): 447 s on 4 vCPUs (AMD EPYC).", "r²SCAN relaxation, 6 runs (80 atoms): 27 to 94 s each on 16 vCPUs (AMD EPYC, Intel Xeon).", "r²SCAN single point, 6 runs (80 atoms): 9 to 18 s each on 16 vCPUs (AMD EPYC, Intel Xeon).", "HSE06 single point, 6 runs (80 atoms): 18 to 21 s each on 16 vCPUs (AMD EPYC, Intel Xeon)."]}